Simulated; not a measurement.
{"formula": "Cd(C2H6OS)2(SCN)2", "space_group": "P-1", "property": "phonon spectrum", "method": {"name": "harmonic phonons by finite displacements in r²SCAN+rVV10", "program": "The DFT code for the forces and phonopy 4.13 for the interpolation, with our own scripts for the force constants and sums", "known_error": "In our tests of r²SCAN on insulators without moments, the highest optical frequency at Γ, without any longitudinal shift, was typically 1.3% from the measured one (91 crystals) and the entropy at 298 K 1.2% (62), with nine in ten within about 6 and 4%, but one soft polar mode was 30% too low."}, "notes": ["The force constants are from frozen waves at 8 distinct wavevectors, on a superlattice that is at least 11 Å across.", "The LO–TO splitting is from Born charges and ε∞ found by perturbation theory with r²SCAN.", "The sums over the modes are given whether or not the crystal survives to each temperature, and leave out anharmonicity and thermal expansion.", "An instability between the calculated wavevectors could be missed, as could a weak one to a uniform strain.", "The Debye temperature is that of a Debye spectrum with the same mean frequency, and can lie far from the usual one, which rests on the sound waves.", "The dispersion's lines are in the reciprocal axes of the conventional cell, and run from Γ up to the wave that doubles the primitive cell. A point with * is interpolated, which is least sure for the lowest branches, and can make a real mode imaginary. At ζ = 0 the longitudinal modes have their shift for that direction.", "Wavevectors q are in the reciprocal axes of the conventional cell.", "The remaining notes are on the crystal's structure and ground state.", "The gap in r²SCAN+rVV10 is typically 20 to 30% too narrow, by our tests."], "caution": "Some of these results are doubtful; see the notes after them.", "structure": {"cell": {"a": 5.837, "b": 7.786, "c": 8.081, "alpha": 112.37, "beta": 103.79, "gamma": 95.83}, "sites": [["N", "2i", 0.2532, 0.8104, 0.897], ["H", "2i", 0.0358, 0.7978, 0.5293], ["H", "2i", 0.1573, 0.435, 0.5891], ["H", "2i", 0.1198, 0.6043, 0.3608], ["H", "2i", 0.3203, 0.0752, 0.5406], ["H", "2i", 0.5257, 0.3003, 0.6869], ["H", "2i", 0.51, 0.1205, 0.772], ["Cd", "1a", 0, 0, 0], ["C", "2i", 0.0281, 0.332, 0.6006], ["C", "2i", 0.4078, 0.1806, 0.6843], ["C", "2i", 0.4116, 0.7742, 0.8327], ["O", "2i", -0.0069, 0.8984, 0.2345], ["S", "2i", 0.181, 0.2736, 0.7857], ["S", "2i", 0.3739, 0.284, 0.2615]], "relaxed_in": "r²SCAN+rVV10", "starting_structure": "a measured one from the Crystallography Open Database"}, "values": {"has_imaginary_modes": null, "highest_frequency_cm-1": 3154, "optical_frequencies_at_gamma_cm-1": [40, 46, 61, 70, 72, 81, 96, 97, 101, 103, 111, 112, 120, 130, 144, 148, 155, 167, 183, 188, 210, 218, 235, 254, 281, 292, 316, 317, 335, 338, 413, 415, 469, 470, 478, 487, 678, 681, 704, 709, 817, 818, 909, 909, 949, 951, 969, 972, 1006, 1007, 1046, 1047, 1309, 1311, 1323, 1333, 1424, 1425, 1427, 1440, 1441, 1442, 1447, 1454, 2132, 2133, 3023, 3023, 3027, 3027, 3127, 3128, 3136, 3138, 3144, 3144, 3153, 3154], "frequencies_at_zone_boundary_cm-1": {"q = (0, 1/2, 0)": [21, 29, 37, 53, 55, 60, 62, 71, 77, 86, 95, 101, 105, 109, 113, 118, 137, 146, 149, 151, 182, 185, 197, 201, 223, 231, 252, 284, 290, 316, 318, 336, 338, 413, 417, 468, 470, 478, 487, 679, 680, 705, 709, 818, 818, 909, 910, 950, 950, 971, 973, 1011, 1015, 1045, 1048, 1309, 1310, 1328, 1330, 1424, 1425, 1427, 1436, 1441, 1447, 1448, 1454, 2130, 2137, 3022, 3024, 3027, 3027, 3127, 3128, 3136, 3138, 3144, 3144, 3153, 3154], "q = (0, 0, 1/2)": [27, 30, 35, 45, 49, 63, 69, 77, 81, 94, 97, 98, 102, 111, 112, 118, 124, 139, 148, 155, 167, 195, 199, 204, 216, 239, 254, 281, 291, 316, 318, 336, 339, 413, 419, 468, 470, 479, 487, 678, 681, 704, 710, 818, 818, 909, 910, 949, 951, 971, 972, 1004, 1013, 1047, 1048, 1308, 1311, 1323, 1334, 1423, 1425, 1429, 1439, 1442, 1442, 1445, 1455, 2130, 2139, 3023, 3023, 3027, 3027, 3127, 3128, 3136, 3138, 3144, 3144, 3153, 3154], "q = (0, 1/2, 1/2)": [29, 30, 38, 40, 54, 63, 69, 74, 82, 91, 92, 99, 104, 111, 113, 123, 130, 140, 150, 151, 169, 188, 201, 201, 220, 232, 252, 282, 290, 317, 318, 337, 339, 414, 419, 469, 470, 478, 487, 678, 680, 705, 709, 817, 818, 909, 910, 950, 950, 969, 975, 1008, 1020, 1047, 1048, 1309, 1310, 1329, 1329, 1424, 1425, 1425, 1436, 1440, 1446, 1447, 1453, 2133, 2133, 3022, 3024, 3027, 3027, 3127, 3128, 3136, 3137, 3144, 3144, 3153, 3154], "q = (1/2, 1/2, 1/2)": [33, 45, 49, 60, 61, 69, 78, 82, 92, 92, 99, 108, 108, 114, 118, 124, 127, 131, 163, 164, 167, 186, 198, 216, 230, 231, 250, 283, 286, 314, 315, 335, 338, 411, 415, 469, 470, 476, 486, 678, 680, 705, 710, 810, 816, 911, 913, 954, 960, 966, 967, 1005, 1019, 1045, 1046, 1302, 1310, 1332, 1332, 1421, 1423, 1424, 1431, 1443, 1448, 1449, 1456, 2144, 2148, 3024, 3024, 3026, 3027, 3127, 3128, 3136, 3137, 3144, 3145, 3153, 3153], "q = (1/2, 0, 1/2)": [37, 44, 47, 56, 59, 63, 73, 85, 91, 95, 101, 102, 108, 114, 118, 128, 134, 135, 161, 163, 169, 176, 202, 215, 225, 236, 250, 279, 290, 314, 316, 335, 338, 411, 414, 468, 470, 474, 485, 678, 680, 705, 709, 811, 816, 910, 914, 956, 958, 966, 967, 1008, 1015, 1044, 1047, 1306, 1307, 1329, 1335, 1420, 1425, 1425, 1430, 1443, 1446, 1450, 1460, 2141, 2156, 3024, 3024, 3026, 3026, 3127, 3128, 3136, 3137, 3144, 3145, 3153, 3153], "q = (1/2, 1/2, 0)": [39, 45, 55, 58, 66, 67, 72, 83, 85, 93, 98, 100, 109, 110, 123, 129, 136, 137, 161, 168, 176, 179, 186, 215, 230, 230, 250, 283, 286, 315, 316, 333, 340, 413, 413, 468, 470, 475, 486, 678, 681, 705, 710, 810, 816, 911, 914, 954, 960, 966, 967, 1010, 1013, 1045, 1046, 1301, 1310, 1332, 1333, 1420, 1423, 1424, 1432, 1444, 1448, 1450, 1457, 2141, 2155, 3024, 3024, 3026, 3027, 3127, 3128, 3136, 3137, 3144, 3145, 3153, 3154], "q = (1/2, 0, 0)": [39, 43, 50, 51, 65, 72, 73, 82, 86, 95, 101, 102, 104, 107, 122, 129, 131, 138, 160, 164, 178, 178, 193, 216, 231, 231, 252, 279, 290, 315, 316, 334, 339, 412, 413, 469, 470, 475, 485, 678, 680, 706, 709, 810, 816, 910, 914, 956, 958, 966, 967, 1006, 1020, 1044, 1046, 1305, 1306, 1329, 1335, 1420, 1424, 1425, 1430, 1443, 1447, 1448, 1461, 2142, 2152, 3024, 3024, 3026, 3026, 3127, 3128, 3136, 3137, 3144, 3145, 3153, 3153]}, "dispersion_cm-1": {"(ζ, 0, 0)": {"ζ = 0": [0, 0, 0, 40, 46, 61, 70, 72, 81, 96, 97, 101, 104, 112, 119, 120, 130, 148, 155, 156, 167, 184, 189, 210, 228, 235, 254, 281, 292, 316, 317, 337, 338, 414, 415, 469, 470, 478, 487, 678, 681, 705, 709, 817, 818, 909, 910, 949, 951, 971, 972, 1006, 1012, 1046, 1047, 1309, 1311, 1323, 1333, 1423, 1425, 1427, 1440, 1441, 1441, 1447, 1454, 2132, 2149, 3023, 3023, 3027, 3027, 3127, 3128, 3136, 3138, 3144, 3144, 3153, 3154], "ζ = 1/4*": [23, 28, 45, 46, 56, 66, 71, 79, 85, 90, 97, 102, 107, 111, 120, 129, 131, 144, 153, 161, 171, 184, 189, 213, 228, 233, 253, 280, 291, 315, 317, 335, 339, 413, 414, 469, 470, 477, 486, 678, 680, 705, 709, 813, 818, 909, 912, 952, 954, 969, 971, 1006, 1016, 1046, 1046, 1307, 1308, 1326, 1334, 1421, 1425, 1427, 1435, 1442, 1445, 1447, 1459, 2137, 2151, 3023, 3024, 3026, 3027, 3127, 3128, 3136, 3138, 3144, 3144, 3153, 3154], "ζ = 1/2": [39, 43, 50, 51, 65, 72, 73, 82, 86, 95, 101, 102, 104, 107, 122, 129, 131, 138, 160, 164, 178, 178, 193, 216, 231, 231, 252, 279, 290, 315, 316, 334, 339, 412, 413, 469, 470, 475, 485, 678, 680, 706, 709, 810, 816, 910, 914, 956, 958, 966, 967, 1006, 1020, 1044, 1046, 1305, 1306, 1329, 1335, 1420, 1424, 1425, 1430, 1443, 1447, 1448, 1461, 2142, 2152, 3024, 3024, 3026, 3026, 3127, 3128, 3136, 3137, 3144, 3145, 3153, 3153]}, "(0, ζ, 0)": {"ζ = 0": [0, 0, 0, 40, 47, 61, 70, 72, 81, 96, 97, 101, 106, 111, 112, 120, 134, 148, 154, 155, 167, 183, 191, 210, 223, 235, 256, 281, 292, 316, 317, 336, 338, 413, 415, 469, 470, 479, 487, 678, 681, 705, 709, 817, 818, 909, 910, 949, 951, 971, 972, 1006, 1018, 1046, 1047, 1309, 1311, 1323, 1333, 1423, 1425, 1427, 1441, 1442, 1442, 1447, 1454, 2132, 2135, 3023, 3023, 3027, 3027, 3127, 3128, 3136, 3138, 3144, 3144, 3153, 3154], "ζ = 1/4*": [15, 19, 38, 40, 49, 60, 68, 74, 77, 87, 98, 102, 106, 110, 112, 119, 135, 146, 150, 155, 175, 184, 193, 208, 221, 234, 254, 282, 291, 316, 318, 336, 338, 413, 416, 469, 470, 479, 487, 678, 680, 705, 709, 817, 818, 909, 910, 949, 951, 971, 972, 1008, 1017, 1046, 1048, 1309, 1311, 1325, 1332, 1424, 1425, 1427, 1438, 1441, 1445, 1448, 1454, 2131, 2136, 3023, 3023, 3027, 3027, 3127, 3128, 3136, 3138, 3144, 3144, 3153, 3154], "ζ = 1/2": [21, 29, 37, 53, 55, 60, 62, 71, 77, 86, 95, 101, 105, 109, 113, 118, 137, 146, 149, 151, 182, 185, 197, 201, 223, 231, 252, 284, 290, 316, 318, 336, 338, 413, 417, 468, 470, 478, 487, 679, 680, 705, 709, 818, 818, 909, 910, 950, 950, 971, 973, 1011, 1015, 1045, 1048, 1309, 1310, 1328, 1330, 1424, 1425, 1427, 1436, 1441, 1447, 1448, 1454, 2130, 2137, 3022, 3024, 3027, 3027, 3127, 3128, 3136, 3138, 3144, 3144, 3153, 3154]}, "(0, 0, ζ)": {"ζ = 0": [0, 0, 0, 40, 47, 61, 70, 72, 81, 96, 97, 101, 103, 112, 112, 120, 131, 148, 155, 157, 167, 185, 192, 210, 219, 235, 256, 281, 292, 317, 317, 336, 338, 415, 418, 469, 470, 479, 487, 678, 681, 705, 709, 817, 818, 909, 909, 949, 951, 971, 972, 1006, 1007, 1047, 1048, 1309, 1311, 1323, 1333, 1423, 1425, 1427, 1441, 1441, 1441, 1447, 1454, 2132, 2136, 3023, 3023, 3027, 3027, 3127, 3128, 3136, 3138, 3144, 3144, 3153, 3154], "ζ = 1/4*": [18, 21, 39, 41, 43, 58, 69, 75, 83, 92, 96, 100, 105, 112, 115, 117, 127, 144, 152, 156, 166, 191, 194, 209, 217, 237, 255, 281, 292, 316, 318, 336, 339, 414, 418, 469, 470, 479, 487, 678, 681, 705, 709, 817, 818, 909, 910, 949, 951, 971, 972, 1005, 1011, 1047, 1048, 1309, 1311, 1323, 1334, 1423, 1425, 1428, 1440, 1441, 1442, 1446, 1455, 2131, 2138, 3023, 3023, 3027, 3027, 3127, 3128, 3136, 3138, 3144, 3144, 3153, 3154], "ζ = 1/2": [27, 30, 35, 45, 49, 63, 69, 77, 81, 94, 97, 98, 102, 111, 112, 118, 124, 139, 148, 155, 167, 195, 199, 204, 216, 239, 254, 281, 291, 316, 318, 336, 339, 413, 419, 468, 470, 479, 487, 678, 681, 704, 710, 818, 818, 909, 910, 949, 951, 971, 972, 1004, 1013, 1047, 1048, 1308, 1311, 1323, 1334, 1423, 1425, 1429, 1439, 1442, 1442, 1445, 1455, 2130, 2139, 3023, 3023, 3027, 3027, 3127, 3128, 3136, 3138, 3144, 3144, 3153, 3154]}}, "density_of_states": {"bin_width_cm-1": 200, "percent_of_modes": [28, 12, 7, 5, 10, 5, 5, 10, 0, 0, 2, 0, 0, 0, 0, 15]}, "mean_frequency_cm-1": 993, "mean_frequency_by_element_cm-1": {"N": 538, "H": 1610, "Cd": 106, "C": 701, "O": 413, "S": 315}, "debye_temperature_of_the_mean_frequency_K": 1904, "widest_gap_cm-1": 865, "branch_groups": [{"branches": 26, "range_cm-1": [0, 239], "kinetic_energy_percent": {"S": 30, "C": 24, "N": 14, "H": 12, "Cd": 11}}, {"branches": 1, "range_cm-1": [250, 258], "kinetic_energy_percent": {"H": 79, "C": 11}}, {"branches": 2, "range_cm-1": [279, 292], "kinetic_energy_percent": {"H": 94}}, {"branches": 2, "range_cm-1": [314, 318], "kinetic_energy_percent": {"C": 37, "H": 31, "O": 20, "S": 11}}, {"branches": 2, "range_cm-1": [333, 340], "kinetic_energy_percent": {"O": 33, "C": 29, "H": 24, "S": 14}}, {"branches": 2, "range_cm-1": [411, 419], "kinetic_energy_percent": {"O": 46, "S": 22, "H": 21, "C": 10}}, {"branches": 4, "range_cm-1": [468, 487], "kinetic_energy_percent": {"C": 74, "N": 20}}, {"branches": 2, "range_cm-1": [678, 681], "kinetic_energy_percent": {"C": 61, "S": 22, "H": 15}}, {"branches": 2, "range_cm-1": [704, 710], "kinetic_energy_percent": {"C": 52, "S": 30, "H": 18}}, {"branches": 2, "range_cm-1": [810, 819], "kinetic_energy_percent": {"S": 40, "N": 39, "C": 21}}, {"branches": 2, "range_cm-1": [909, 914], "kinetic_energy_percent": {"H": 82, "C": 14}}, {"branches": 4, "range_cm-1": [949, 976], "kinetic_energy_percent": {"H": 54, "O": 22, "C": 16}}, {"branches": 2, "range_cm-1": [1004, 1027], "kinetic_energy_percent": {"H": 35, "S": 29, "O": 26, "C": 10}}, {"branches": 2, "range_cm-1": [1044, 1049], "kinetic_energy_percent": {"H": 71, "C": 22}}, {"branches": 2, "range_cm-1": [1301, 1312], "kinetic_energy_percent": {"H": 84, "C": 16}}, {"branches": 2, "range_cm-1": [1323, 1335], "kinetic_energy_percent": {"H": 84, "C": 15}}, {"branches": 8, "range_cm-1": [1420, 1461], "kinetic_energy_percent": {"H": 96}}, {"branches": 2, "range_cm-1": [2130, 2157], "kinetic_energy_percent": {"C": 60, "N": 40}}, {"branches": 4, "range_cm-1": [3022, 3027], "kinetic_energy_percent": {"H": 98}}, {"branches": 2, "range_cm-1": [3127, 3128], "kinetic_energy_percent": {"H": 90}}, {"branches": 4, "range_cm-1": [3136, 3145], "kinetic_energy_percent": {"H": 90}}, {"branches": 2, "range_cm-1": [3153, 3154], "kinetic_energy_percent": {"H": 90}}], "zero_point_energy_meV_per_atom": 184.6, "vibrational_free_energy_meV_per_atom": {"50 K": 184, "100 K": 182, "200 K": 172, "298 K": 158, "600 K": 89, "1000 K": -42}, "vibrational_entropy_J_per_K_mol_atoms": {"50 K": 2.5, "100 K": 6.2, "200 K": 12.0, "298 K": 16.5, "600 K": 26.7, "1000 K": 36.2}, "isochoric_heat_capacity_J_per_K_mol_atoms": {"50 K": 3.8, "100 K": 6.9, "200 K": 10.2, "298 K": 12.4, "600 K": 16.9, "1000 K": 20.0}, "isochoric_specific_heat_at_298_K_J_per_g_K": 0.867, "mean_on_site_force_constant_N_per_m": {"N": 607, "H": 223, "Cd": 110, "C": 764, "O": 273, "S": 385}, "rms_displacement_along_one_axis_at_298_K_Å": null, "rms_displacement_along_one_axis_at_0_K_Å": null, "rms_displacement_by_axis_at_298_K_Å": null}, "ground_state": {"method": "r²SCAN+rVV10", "program": "dft", "energy_above_hull_meV_per_atom": 238, "magnetic_order": "none"}, "notes_on_the_results": {"notes": ["The optical frequencies at Γ are without the shift of the longitudinal modes, which takes none above the highest.", "The zone's boundary is listed only where a wave doubles the cell. The softest mode there has 36% of its kinetic energy on S, 25% on Cd and 20% on C. H moves furthest.", "A mode at Γ or on the zone's boundary is too soft, beside the calculation's noise, to be sure of its frequency or that it's real, so the displacements are unsettled and may be far off, and the sums at 50 to 200 K are less sure than the rest.", "The remaining notes are on the crystal's structure and ground state.", "Its volume ends 6% smaller than in the measured structure from which it began. The calculation leaves out thermal and zero-point expansion."]}, "run_times": {"this_property": ["r²SCAN+rVV10 single point, 379 runs: from 8 s (27 atoms, 4×4×4 k-mesh) to 26 s (54 atoms, 32 k-points) on 16 vCPUs, summing to 1.9 h.", "r²SCAN DFPT permittivity and Born charges with their ground state (27 atoms, 36 k-points, further k-points of its own for the field's response): 19 s on 16 vCPUs (AMD EPYC).", "phonopy, phonon spectrum and thermal properties from given force constants (27 atoms): 19 s on 4 vCPUs (AMD EPYC).", "phonopy, phonon density of states from given force constants (27 atoms): 8 s on 4 vCPUs (AMD EPYC).", "phonopy, phonon dispersion from given force constants (27 atoms): 2 s on 4 vCPUs (AMD EPYC).", "Together these used 30 vCPU-hours."]}}